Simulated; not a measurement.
{"formula": "Ti3Fe2Ga", "space_group": "P4/mmm", "property": "magnetocrystalline anisotropy and orbital moments", "method": {"name": "r²SCAN with spin–orbit coupling, in the projected form, by second variation, summed by tetrahedra", "program": "dft", "known_error": "On 20 ferromagnetic metals in our tests, given their measured structures and orders, it had the measured easy direction for 16 and the anisotropy constant within a factor of two for 10, but another order can reverse its sign. r²SCAN has no unique form for spins that can tilt. On 60 random magnets with small cells, in the DFT code but with smearing, older PAW data and coarser k-meshes, the spin–orbit part in its multicollinear form, which we trust less, differed from the projected form's by a median of 21%, and had the other sign for 6. In the projected form, second variation came within 10% of self-consistent runs for 56 of the 58 of those that had both."}, "notes": ["The anisotropy is for 0 K, and includes the dipolar energy. We haven't tested the orbital moments against measurements.", "An element's sites are numbered as they come in the structure.", "The remaining notes are on the crystal's structure and ground state.", "r²SCAN puts the magnetic metals Cr, Fe and Co too low in energy beside many of their compounds, so one that has been made can seem unstable, most of all where that element is among its competing phases.", "r²SCAN can give a metal moments that are too large, or that the real one lacks, and can choose the wrong order."], "caution": "The crystal's structure or ground state is in some doubt; see the notes after the results.", "values": {"anisotropy_constant_MJ_per_m3": 0.063, "anisotropy_energy_meV_per_magnetic_atom": 0.017, "easy_axis": "c", "direction_is_clear_of_the_k_point_error": true, "orbital_moments_μB": {"spins along c": {"Ti1": -0.017, "Ti2": -0.015, "Fe": 0.029}, "spins along a": {"Ti1": -0.016, "Ti2": -0.013, "Fe": 0.031}}}, "structure": {"cell": {"a": 3.062, "c": 9.076}, "sites": [["Ti", "1a", 0, 0, 0], ["Ti", "2g", 0, 0, 0.3174], ["Fe", "2h", 0.5, 0.5, 0.1686], ["Ga", "1d", 0.5, 0.5, 0.5]], "relaxed_in": "r²SCAN", "starting_structure": "a calculated one from the Alexandria database"}, "ground_state": {"method": "r²SCAN", "program": "dft", "energy_above_hull_meV_per_atom": 24, "magnetic_order": "antiferromagnetic", "kind_of_order_is_decided_in_this_method": false}, "notes_on_the_results": {"notes": ["In the calculated order, spins are parallel out to 5.30 Å, and opposed in all of the Fe–Fe pairs at 6.02 Å and in none at 6.12 Å. The real crystal's pattern can be another.", "Spin–orbit coupling is added to the collinear state by second variation. In r²SCAN the spin moments within atomic spheres are Ti1 ±0.79, Ti2 ±0.56, Fe ±1.81 μB. The magnetic atoms are taken to be those of Fe.", "The easy axis is c. Spins at right angles to it, along a, cost 0.0166 meV per magnetic atom more, so K = 0.063 MJ/m³, to within about 0.001 from the k-points and how they are summed.", "In meV per magnetic atom, the energy along a less that along c is made of +0.0207 from spin–orbit coupling in second variation with smearing, +0.0005 from removing the smearing and −0.0046 from the dipolar fields between the atoms (without a sample's shape). Half the change in each element's spin–orbit energy is Ti +0.0041, Fe +0.0210, Ga −0.0044. That splits what two elements cause together equally between them, and would add up to the first part if second order were exact.", "Orbital moments are means over a site's atoms, projected on orthogonalised (Löwdin) atomic orbitals, in second variation, and positive where parallel to the atom's spin.", "The dipolar part is summed over the spin density of the run without spin–orbit coupling. It leaves out each atom's field on itself, taking an atom to be all the points that lie nearest to it. With touching spheres as the atoms, it would be −0.0043 meV per magnetic atom, in place of −0.0046.", "In its projected form, r²SCAN sees the spin density only along the direction that is being tested, so a tilt of the spins away from that direction has no exchange field.", "The finest k-mesh has 1,936 points. The directions' energies are summed on it by tetrahedra, which have no smearing but converge more slowly with the k-mesh. The density, the spin and orbital moments and the elements' shares have a Gaussian smearing of 0.1 eV. The PAW data and the cutoff, of 561 eV, are the defaults of the DFT code.", "The remaining notes are on the crystal's structure and ground state.", "The magnetic order is undecided, since the lowest states are too close to rank with confidence."]}, "run_times": {"this_property": ["r²SCAN single point (12 atoms, 242 k-points, spin-polarised): 23 s on 4 vCPUs (Intel Xeon).", "NumPy and SciPy, dipolar sum over the spin density: 6 s on 4 vCPUs (Intel Xeon).", "r²SCAN single point with force-theorem magnetic anisotropy, continued from the converged state, 2 runs (12 atoms, 242 k-points, spin-polarised): 1.7 min and 5.3 min (1,936-point k-mesh for the non-self-consistent bands) on 4 vCPUs (Intel Xeon).", "Together these used 30 vCPU-minutes."]}}